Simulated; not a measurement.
{"formula": "ScTiV2O6", "space_group": "R3", "property": "electric field gradients and quadrupole couplings", "method": {"name": "r²SCAN+U (U = 1.4 eV on Ti and 1 eV on V)", "program": "dft", "known_error": "In our tests on 74 crystals, none a known magnet or with a U, 83 quadrupole couplings lay typically 10% from the measured ones, but small ones can be far off, and in four salts with nearly degenerate d orbitals Fe's Mössbauer splittings were mostly 1.6 to 3 times too large."}, "notes": ["The gradients are for atoms at rest. Vzz is the tensor's principal value of largest size. A coupling is the size of eQVzz/h, for the isotope's tabulated quadrupole moment Q (Stone, IAEA, INDC(NDS)-0833, 2021). A site's number counts its element's sites in the structure's order.", "The gradients are those of the magnetic state, whose order, uneven filling of the orbitals or slight distortion can give a site a gradient or an asymmetry that the structure's symmetry forbids. Where it makes a site's atoms differ, the largest is given. An NQR line leaves out the hyperfine field of that order, which would split it.", "The remaining notes are on the crystal's structure and ground state.", "In our tests on oxides, the gap in r²SCAN with a U missed measured ones by 0.5 eV on average, and was about as often too wide as too narrow.", "r²SCAN+U can choose the wrong magnetic order, or give one to a crystal that really has none."], "caution": "Some of these results are doubtful; see the notes after them.", "values": {"sites": {"Sc": {"Vzz_1e21_V_per_m2": 2.08, "asymmetry": 0.0, "isotope": "45Sc", "quadrupole_coupling_size_MHz": 11.1, "highest_NQR_line_MHz": 2.37}, "Ti": {"Vzz_1e21_V_per_m2": 1.05, "asymmetry": 0.0, "isotope": "49Ti", "quadrupole_coupling_size_MHz": 6.28, "highest_NQR_line_MHz": 1.35}, "V1": {"Vzz_1e21_V_per_m2": 7.28, "asymmetry": 0.0, "Vzz_axis": "along c", "isotope": "51V", "quadrupole_coupling_size_MHz": 9.15, "highest_NQR_line_MHz": 1.96}, "V2": {"Vzz_1e21_V_per_m2": 0.78, "asymmetry": 0.0, "Vzz_axis": "along c", "isotope": "51V", "quadrupole_coupling_size_MHz": 0.983, "highest_NQR_line_MHz": 0.211}, "O1": {"Vzz_1e21_V_per_m2": -2.44, "asymmetry": 0.89, "isotope": "17O", "quadrupole_coupling_size_MHz": 1.51, "highest_NQR_line_MHz": 0.408}, "O2": {"Vzz_1e21_V_per_m2": -3.44, "asymmetry": 0.33, "isotope": "17O", "quadrupole_coupling_size_MHz": 2.13, "highest_NQR_line_MHz": 0.626}}}, "structure": {"cell": {"a": 5.14, "c": 13.99}, "sites": [["Sc", "3a", 0, 0, 0], ["Ti", "3a", 0, 0, 0.4984], ["V", "3a", 0, 0, 0.2965], ["V", "3a", 0, 0, 0.7957], ["O", "9b", 0.0171, 0.6743, 0.5601], ["O", "9b", 0.0422, 0.3753, 0.062]], "relaxed_in": "r²SCAN+U (U = 1.4 eV on Ti and 1 eV on V)", "starting_structure": "a calculated one from the Alexandria database"}, "ground_state": {"method": "r²SCAN+U", "program": "dft", "energy_above_hull_meV_per_atom": 31, "magnetic_order": "antiferromagnetic"}, "notes_on_the_results": {"notes": ["By Löwdin's projections, V1's d orbitals hold 3.30 electrons, and dxy + dx²−y² − (dxz + dyz)/2 − dz² is +0.49, with z along the axis of Vzz; V2's d orbitals hold 3.50 electrons, and dxy + dx²−y² − (dxz + dyz)/2 − dz² is −0.04, with z along the axis of Vzz. These counts move charge from anions to cations, so they compare only between sites with like neighbours, and to about 0.03 electron. A positive imbalance makes Vzz more positive, but uneven p orbitals, which aren't counted, often outweigh it.", "Where the asymmetry is near 1, Vzz's sign and axis say little.", "The remaining notes are on the crystal's structure and ground state.", "The electrons with a U may settle in several states, and this is the lowest that a search found in this cell."]}, "run_times": {"this_property": ["r²SCAN+U single point with electric field gradients (20 atoms, 256 k-points, spin-polarised): 21 s on 16 vCPUs (AMD EPYC).", "r²SCAN+U single point (20 atoms, 256 k-points, spin-polarised): 30 s on 16 vCPUs (AMD EPYC).", "Together these used 14 vCPU-minutes."]}}